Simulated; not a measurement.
{"formula": "Na4NpO5", "space_group": "I4/m", "property": "magnetic ground state among collinear orders", "method": {"name": "r²SCAN", "program": "dft", "known_error": "On compounds of Ce, Yb and the actinides in our tests, it told rightly whether a magnet has a net moment or is an antiferromagnet in 29 of 41, and gave moments to 30 of 43 that have no magnetic order."}, "notes": ["The moments are spins alone, and a site's is that within a sphere whose radius is about 0.4 of its atom's shortest bond.", "A label such as O2 counts that element's sites, in the structure's order.", "The values with spin–orbit coupling rest on a further run, with no atom moved and the spins started along c. All the others leave it out.", "A partly filled 5f shell has several states in r²SCAN, and a calculation can end in one that is up to 0.1 eV per atom above the lowest, with another gap and another ranking of the magnetic orders.", "The moments on neptunium are the spins alone, without the orbital moment, which opposes the spin and is usually as large or larger. The real moments on neptunium, and their order, may be quite different, or they may vanish.", "r²SCAN puts the filled 5f levels of neptunium too high and the empty ones too low, so the real gap may be much wider than r²SCAN's, as it was by 1.5 to 2 eV in our tests of three dioxides.", "With spin–orbit coupling a gap in r²SCAN is usually too narrow, so it needn't be nearer the real one than the gap without."], "caution": "Some of these results are doubtful; see the notes after them.", "values": {"magnetic_order": "antiferromagnetic", "kind_of_order_is_decided_in_this_method": true, "net_moment_μB_per_formula_unit": 0.0, "site_moments_μB": {"Np": [0.99, -0.99], "O2": [0.05, -0.05]}, "with_spin_orbit": {"sizes_of_spin_moments_μB": {"Np": 0.91}}, "without_it_on_the_same_k_points": {"sizes_of_spin_moments_μB": {"Np": 0.99}}, "list_of_orders": [{"order": "the ground state's order (spins opposed in all of the Np–Np pairs at 4.61 Å, half at 5.76 Å and all at 7.47 Å)", "energy_meV_per_magnetic_atom": -3.2}, {"order": "spins opposed in all of the Np–Np pairs at 4.61 Å, half at 5.76 Å and half at 7.47 Å", "energy_meV_per_magnetic_atom": -3.2}, {"order": "spins opposed in all of the Np–Np pairs at 4.61 Å, half at 5.76 Å and none at 7.47 Å", "energy_meV_per_magnetic_atom": -3.2}, {"order": "parallel spins", "energy_meV_per_magnetic_atom": 0}]}, "structure": {"cell": {"a": 7.466, "c": 4.615}, "sites": [["Na", "8h", 0.1973, 0.4025, 0], ["Np", "2a", 0, 0, 0], ["O", "2b", 0, 0, 0.5], ["O", "8h", 0.0783, 0.7436, 0]], "relaxed_in": "r²SCAN", "starting_structure": "a measured one from the Crystallography Open Database"}, "ground_state": {"method": "r²SCAN", "program": "dft", "energy_above_hull_meV_per_atom": 0}, "notes_on_the_results": {"notes": ["By their coarse meshes of k-points, the list's energies can be several meV off.", "Spins are opposed in all of the Np–Np pairs at 4.61 Å and in half at 5.76 Å. The spins form (111) layers 1.7 Å apart, two up and two down. The pairs that O bridges at over 140° are Np–O–Np at 4.61 Å (180°), all opposed.", "This is the lowest state found from seven collinear starts. The list's distances and energies, per Np, are from rougher runs with fewer k-points, on the structure relaxed from parallel spins. With the full k-points, and relaxed only where that promised a gain, this state lies 3.2 meV per Np below parallel spins. Relaxing this order promised next to no gain, so its structure is the one to which the parallel start relaxed. The list leaves out further states, from +0.1 up.", "The ground state's band edges weren't searched for again with spin–orbit coupling, so its gap with that may be too wide."]}}